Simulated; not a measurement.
{"series": "Light atoms in amorphous Co₅₀Zr₅₀", "what_changes": "the guest", "about": "These values are gathered from the members' own records, and the series may have further members that aren't given here. A pair of members is compared in the methods that have both. The methods disagree on it if two put it in opposite orders, each by more than any stated margin, and it's otherwise too close to tell if one is within that margin. Signs are counted likewise. A percentage is null where the mean size is within the margin. Agreement between methods doesn't show that they're right.", "quantities": [{"quantity": "the solution energy at a cell's lowest site, from the element's gas (or diamond, or α-boron), in eV", "methods_and_checks": ["Plane-wave PAW DFT in VASP 6.6.1, as means over periodic cells of 100 to 120 atoms that learned potentials quenched. The learned potential PET-MAD-S 1.6 mapped the guest's sites and hops. PBEsol chose among them, and relaxed the lowest site and the highest saddle. r²SCAN and RPBE are single points on those structures, scaled to their own volumes of the host, and may themselves prefer others. r²SCAN overstates this host's moments. No value includes vibrations, and the search can miss a lower site or chain. Between the cells of one glass, the activation energy of diffusion has a standard deviation of about 15%. The solution energy's is 0.06 eV for H in alloys and 0.2 eV in nitrides and carbides (of a typical 0.4 eV), 0.2 to 0.3 eV for N, O and F (about 10%), 0.3 to 0.4 eV for B, C and Cl (35 to 50%), and 0.2, 0.45 and 0.7 eV for He, S and Ar (about 20%). Br's is 0.7 eV, as large as its typical value. A smaller difference between two hosts may be chance. This sort of case hasn't been checked against measurements. For H in metallic glasses, the same calculation mostly gave barriers that were too high, by 30 to 80%, and too low a D."], "members": [{"member": "O"}, {"member": "F"}]}, {"quantity": "the activation energy of permeation: the highest saddle on the lowest endless chain, from the element's gas (or diamond, or α-boron), in eV", "methods_and_checks": ["Plane-wave PAW DFT in VASP 6.6.1, as means over periodic cells of 100 to 120 atoms that learned potentials quenched. The learned potential PET-MAD-S 1.6 mapped the guest's sites and hops. PBEsol chose among them, and relaxed the lowest site and the highest saddle. r²SCAN and RPBE are single points on those structures, scaled to their own volumes of the host, and may themselves prefer others. r²SCAN overstates this host's moments. No value includes vibrations, and the search can miss a lower site or chain. Between the cells of one glass, the activation energy of diffusion has a standard deviation of about 15%. The solution energy's is 0.06 eV for H in alloys and 0.2 eV in nitrides and carbides (of a typical 0.4 eV), 0.2 to 0.3 eV for N, O and F (about 10%), 0.3 to 0.4 eV for B, C and Cl (35 to 50%), and 0.2, 0.45 and 0.7 eV for He, S and Ar (about 20%). Br's is 0.7 eV, as large as its typical value. A smaller difference between two hosts may be chance. This sort of case hasn't been checked against measurements. For H in metallic glasses, the same calculation mostly gave barriers that were too high, by 30 to 80%, and too low a D."], "members": [{"member": "O"}, {"member": "F"}]}, {"quantity": "the activation energy of diffusion: the highest saddle on the lowest endless chain, over the lowest site, in eV", "methods_and_checks": ["Plane-wave PAW DFT in VASP 6.6.1, as means over periodic cells of 100 to 120 atoms that learned potentials quenched. The learned potential PET-MAD-S 1.6 mapped the guest's sites and hops. PBEsol chose among them, and relaxed the lowest site and the highest saddle. r²SCAN and RPBE are single points on those structures, scaled to their own volumes of the host, and may themselves prefer others. r²SCAN overstates this host's moments. No value includes vibrations, and the search can miss a lower site or chain. Between the cells of one glass, the activation energy of diffusion has a standard deviation of about 15%. The solution energy's is 0.06 eV for H in alloys and 0.2 eV in nitrides and carbides (of a typical 0.4 eV), 0.2 to 0.3 eV for N, O and F (about 10%), 0.3 to 0.4 eV for B, C and Cl (35 to 50%), and 0.2, 0.45 and 0.7 eV for He, S and Ar (about 20%). Br's is 0.7 eV, as large as its typical value. A smaller difference between two hosts may be chance. This sort of case hasn't been checked against measurements. For H in metallic glasses, the same calculation mostly gave barriers that were too high, by 30 to 80%, and too low a D."], "members": [{"member": "O"}, {"member": "F"}]}]}